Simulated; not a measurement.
{"formula": "MgCr2O2(PO4)2", "space_group": "P-1", "property": "magnetocrystalline anisotropy and orbital moments", "method": {"name": "r²SCAN with spin–orbit coupling, in the projected form, by second variation, without the spins' canting", "program": "dft", "known_error": "Our tests hardly cover such a crystal, and so don't give its error. r²SCAN has no unique form for spins that can tilt. On 60 random magnets with small cells, in the DFT code but with older PAW data and coarser k-meshes, the spin–orbit part in its multicollinear form, which we trust less, differed from the projected form's by a median of 21%, and had the other sign for 6."}, "notes": ["The anisotropy field is 2K/M, the magnetic hardness is √(K/μ₀M²), and the bound on the energy product is for a coercivity as large as that field.", "The anisotropy is for 0 K, and includes the dipolar energy. We haven't tested the orbital moments against measurements.", "An element's sites are numbered as they come in the structure.", "The remaining notes are on the crystal's structure and ground state.", "r²SCAN+U can choose the wrong magnetic order, or give one to a crystal that really has none."], "caution": "Some of these results are doubtful; see the notes after them.", "values": {"anisotropy_constant_MJ_per_m3": 0.27, "anisotropy_energy_meV_per_magnetic_atom": 0.14, "easy_axis": "[0.75 −0.18 1]", "hard_axis": "[0.02 1 0.44]", "direction_is_clear_of_the_known_error": null, "anisotropy_field_T": 2.3, "magnetic_hardness_parameter": 2.01, "bound_on_the_energy_product_kJ_per_m3": 16, "spin_magnetisation_T": 0.29, "orbital_moments_μB": {"spins along [0.75 −0.18 1]": {"Cr1": -0.033, "Cr2": -0.04, "O1": 0.004}, "spins along [1 0.29 −0.07]": {"Cr1": -0.021, "Cr2": -0.028, "O1": 0.0}}}, "structure": {"cell": {"a": 5.043, "b": 5.288, "c": 6.925, "alpha": 109.5, "beta": 108.58, "gamma": 93.74}, "sites": [["Mg", "1a", 0, 0, 0], ["Cr", "1c", 0, 0.5, 0], ["Cr", "1g", 0, 0.5, 0.5], ["P", "2i", 0.3645, 0.1478, 0.73], ["O", "2i", 0.0451, 0.3895, 0.2303], ["O", "2i", 0.2399, 0.2345, 0.9166], ["O", "2i", 0.2435, 0.8516, 0.5844], ["O", "2i", 0.3172, 0.3491, 0.6123], ["O", "2i", 0.309, 0.8236, 0.1617]], "relaxed_in": "r²SCAN+U (U = 1 eV on Cr)", "starting_structure": "a calculated one from the Materials Project"}, "ground_state": {"method": "r²SCAN+U", "program": "dft", "energy_above_hull_meV_per_atom": 76, "magnetic_order": "ferromagnetic"}, "notes_on_the_results": {"notes": ["These values may be far off, even in sign, since it is an insulator whose Cr has 2 of one spin's d orbitals, and none of the other's, over 80% full.", "Spin–orbit coupling is added to the collinear state by second variation. In r²SCAN the spin moments within atomic spheres are Cr1 1.82, Cr2 1.66, O1 −0.16 μB. This calculation leaves out the U, so its moments and gap differ from the ground state's. Without spin–orbit coupling, and on a rough k-mesh, the gap is about 0.2 eV.", "The easiest direction comes out as [0.75 −0.18 1]. Spins along [1 0.29 −0.07] cost 0.135 meV per magnetic atom more, and along [0.02 1 0.44], the hardest, 0.174. The barrier between the first two is K = 0.268 MJ/m³, to within about 0.003 from the k-points and their smearing. In our tests on insulators semilocal functionals have missed by as much as this K, so which direction is easiest is in some doubt.", "In meV per magnetic atom, the energy along [1 0.29 −0.07] less that along [0.75 −0.18 1] is made of +0.136 from spin–orbit coupling in second variation and +0.000 from the dipolar fields between the atoms (without a sample's shape). Half the change in each element's spin–orbit energy is Mg +0.000, Cr +0.117, P +0.000, O +0.018. That splits what two elements cause together equally between them, and would add up to the first part if second order were exact.", "Orbital moments are means over a site's atoms, projected on orthogonalised (Löwdin) atomic orbitals, in second variation, and positive where parallel to the atom's spin.", "The dipolar part is summed over the spin density of the run without spin–orbit coupling. It leaves out each atom's field on itself, taking an atom to be all the points that lie nearest to it. With touching spheres as the atoms, it would be −0.003 meV per magnetic atom, in place of +0.000.", "In its projected form, r²SCAN sees the spin density only along the direction that is being tested, so a tilt of the spins away from that direction has no exchange field. Symmetry lets the spins cant when they lie along some of these directions. The projected form leaves out the energy of that canting, which can exceed the whole anisotropy, and reverse its sign. Second variation in the multicollinear form, which includes canting but can also give an ion a false anisotropy, above all one of spin ½, would make the whole energy along [1 0.29 −0.07] less that along [0.75 −0.18 1] +0.068 meV per magnetic atom, in place of +0.135.", "The finest k-mesh has 896 points, with a smearing of 0.05 eV. The directions are compared by their free energies at that smearing. The PAW data and the cutoff, of 594 eV, are the defaults of the DFT code.", "The remaining notes are on the crystal's structure and ground state.", "Another structure of this formula, one from the Materials Project in space group P1, lies 40 meV per atom below the crystal.", "In our tests on oxides of tetravalent or pentavalent Cr, so narrow a gap in r²SCAN with a U was typically a quarter of HSE06's. So it may be several times too narrow, though the only one that we could set against measurement was too wide."]}, "run_times": {"this_property": ["r²SCAN single point (15 atoms, 112 k-points, spin-polarised): 33 s on 4 vCPUs (Intel Xeon).", "NumPy and SciPy, dipolar sum over the spin density: 8 s on 4 vCPUs (Intel Xeon).", "r²SCAN single point with force-theorem magnetic anisotropy, continued from the converged state, 2 runs (15 atoms, 112 k-points, 896-point k-mesh for the non-self-consistent bands, spin-polarised): 4.2 to 4.3 min each on 4 vCPUs (Intel Xeon).", "Together these used 37 vCPU-minutes."]}}